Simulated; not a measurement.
{"formula": "La2Au3InGa4", "space_group": "P-4m2", "property": "relaxed structure and formation energy", "method": {"name": "r²SCAN", "program": "our DFT code", "known_error": "On alloys and other crystals with few anions or none in our tests, it missed measured formation enthalpies by 0.05 eV per atom and volumes by 1.5% on average. Its competing phases and elements may have used any of our builds. Put on one zero, their energies agreed within 0.13 meV per atom in nine of ten, but about one magnetic run in fifty ended in another state."}, "notes": ["A learned potential took the relaxation's first steps, and DFT finished it. No distortion of lower symmetry was looked for, except any that an order of spins or orbitals brings, so the crystal may be unstable against one.", "The values with spin–orbit coupling rest on a further run, with no atom moved. All the others leave it out. In our tests on six compounds, our DFT code and VASP differed by 0.01 eV per atom on average in the coupling's effect on the formation energy.", "The hull is built from a list of measured and predicted phases of these elements, in the same method. Most of those were relaxed by a learned potential and then loosely by DFT, which in a few left the potential's cell as it was.", "In our tests the cohesive energies of 22 transition metals missed by 0.4 eV per atom on average, and a compound carries its elements' errors in proportion.", "The states at the Fermi level are averaged over about 0.1 eV.", "A label such as Au1 counts that element's sites, in the structure's order.", "The formation energy is relative to double hcp La, fcc Au, tetragonal In and α-Ga.", "Our list of phases has no other structure of this formula, so none was compared."], "values": {"formation_energy_eV_per_atom": -0.738, "energy_above_hull_meV_per_atom": 3, "cohesive_energy_eV_per_atom": 3.93, "band_gap_eV": 0.0, "states_at_fermi_level_per_eV_per_atom": 0.36, "unenhanced_sommerfeld_coefficient_mJ_per_K2_per_mol_of_atoms": 0.84, "density_g_per_cm3": 9.84, "volume_Å3_per_atom": 21.31, "magnetic_order": "none", "formation_energy_with_spin_orbit_eV_per_atom": -0.76, "band_gap_with_spin_orbit_eV": 0.0, "states_at_fermi_level_with_spin_orbit_per_eV_per_atom": 0.36, "dimensions_of_bonding": 3, "is_polar": false, "nearest_neighbours_Å": {"Au–Ga": 2.51, "In–Ga": 2.72, "La–Ga": 3.36}, "neighbours": {"La": "8 Ga (4 at 3.36 and 4 at 3.44 Å), 6 Au (4 at 3.37 and 2 at 3.58 Å) and 2 In at 3.58 Å", "Au1": "4 Ga at 2.72 Å, 4 In at 3.13 Å and 4 La at 3.58 Å [distorted cuboctahedron]", "Au2": "5 Ga (1 at 2.51 and 4 at 2.60 Å) and 4 La at 3.37 Å", "In": "4 Ga at 2.72 Å, 4 Au at 3.13 Å and 4 La at 3.58 Å [distorted cuboctahedron]", "Ga1 and Ga2": "4 Au at 2.60 Å, 4 Ga at 3.13 Å and 4 La at 3.44 Å", "Ga3": "3 Au (1 at 2.51 and 2 at 2.72 Å), 2 In at 2.72 Å and 4 La at 3.36 Å"}, "lowest_mixture_of_other_formulas": [{"formula": "La2Au3Ga5", "space_group": "Ibam", "share_of_atoms": 0.8, "formation_energy_eV_per_atom": -0.757, "structure_is_from": "Alexandria"}, {"formula": "La2Au3In5", "space_group": "Cmc2_1", "share_of_atoms": 0.2, "formation_energy_eV_per_atom": -0.676, "structure_is_from": "Alexandria"}], "energy_above_that_mixture_meV_per_atom": 3}, "structure": {"cell": {"a": 4.42, "c": 10.909}, "sites": [["La", "2g", 0, 0.5, 0.2587], ["Au", "1a", 0, 0, 0], ["Au", "2g", 0, 0.5, 0.625], ["In", "1b", 0.5, 0.5, 0], ["Ga", "1c", 0.5, 0.5, 0.5], ["Ga", "1d", 0, 0, 0.5], ["Ga", "2g", 0, 0.5, 0.8548]], "relaxed_in": "r²SCAN", "before_relaxation": {"source": "a calculated one from the Alexandria database", "space_group": "P-4m2", "cell": {"a": 4.437, "c": 11.102}, "sites": [["La", "2g", 0, 0.5, 0.2563], ["Au", "1a", 0, 0, 0], ["Au", "2g", 0, 0.5, 0.6275], ["In", "1b", 0.5, 0.5, 0], ["Ga", "1c", 0.5, 0.5, 0.5], ["Ga", "1d", 0, 0, 0.5], ["Ga", "2g", 0, 0.5, 0.8549]]}}, "notes_on_the_results": {"notes": ["No lower state came from starting with parallel or opposed spins."]}, "run_times": {"relaxation_and_ground_state": ["The learned potential PET-MAD, first guess at the structure, which DFT may not use (10 atoms): 11 s on 4 vCPUs (AMD EPYC).", "Our DFT code, r²SCAN single point, 9 runs: from 11 s (10 atoms, 144 k-points, light settings) to 51 s (20 atoms, 72 k-points, spin-polarised, light settings) on 4 vCPUs (AMD EPYC), summing to 4.2 min.", "Our DFT code, r²SCAN single point, 2 runs (20 atoms, 72 k-points, spin-polarised, light settings): 23 to 26 s each on 16 vCPUs (AMD EPYC).", "Our DFT code, r²SCAN relaxation (10 atoms, 196 k-points, 5 steps): 13 s on 16 vCPUs (AMD EPYC).", "Our DFT code, r²SCAN single point with band energies (10 atoms, 200 k-points, bands at 121 k-points): 14 s on 16 vCPUs (AMD EPYC).", "Our DFT code, r²SCAN single point with density of states (10 atoms, 147 k-points, 1,176-point k-mesh for the density of states): 13 s on 16 vCPUs (AMD EPYC).", "Our DFT code, r²SCAN+SOC single point with density of states (10 atoms, 147 k-points, 1,176-point k-mesh for the density of states): 39 s on 16 vCPUs (AMD EPYC).", "Together these used 51 vCPU-minutes."]}}